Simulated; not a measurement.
{"formula": "Sn2O(CN2)", "space_group": "Pccn", "property": "point defect", "of": {"defect": "Sn on N's site"}, "method": {"name": "HSE06 supercell at one k-point, with the atoms held where r²SCAN left them after a search in PBEsol, and corrected for its size", "program": "VASP 6.6.1, with our DFT code for the band gap and the permittivities, and pydefect 0.10.1 for the correction"}, "notes": ["Charges from +3 to −1 were calculated, in a supercell of 96 atoms whose images lie 11.1 Å apart. There, at one mean-value k-point, away from Γ, VASP relaxed 15 defect structures with PBEsol, and then, with r²SCAN, the best at each charge that the defect held. A relaxation stops, often at its first step in the second functional, once it is predicted to gain under 4 meV more in the first or 8 meV in the second, and that gain is counted. One that runs out of steps may have up to 50 meV left. The size correction (after Kumagai and Oba) uses a static permittivity of 12 to 69 by axis.", "Only the nearest neighbours are listed, so longer bonds may be left out.", "The remaining notes are on the crystal's structure and ground state.", "The gap in r²SCAN is typically 20 to 30% too narrow, by our tests."], "caution": "Some of these results are doubtful; see the notes after them.", "values": {"host_band_gap_eV": 2.0, "stable_charges": [3, 1, -1], "further_charges_may_be_stable": true, "transition_levels": [{"charges": "+3/+1", "above_valence_band_eV": 0.67, "below_conduction_band_eV": 1.33}, {"charges": "+1/-1", "above_valence_band_eV": 1.14, "below_conduction_band_eV": 0.85}]}, "structure": {"cell": {"a": 5.46, "b": 13.506, "c": 5.561}, "sites": [["Sn", "8e", 0.0476, 0.1505, 0.4651], ["C", "4a", 0, 0, 0], ["O", "4c", 0.25, 0.25, 0.2504], ["N", "8e", 0.1231, 0.0665, 0.0874]], "relaxed_in": "r²SCAN", "starting_structure": "a calculated one from the Materials Cloud three-dimensional crystals database, as copied in the data set Massive Atomic Diversity"}, "ground_state": {"method": "r²SCAN", "program": "our DFT code", "energy_above_hull_meV_per_atom": 78, "magnetic_order": "none"}, "notes_on_the_results": {"notes": ["VASP then ran HSE06 on five of the defect's structures and on the perfect cell, with the atoms held. Those are the states that were stable in r²SCAN or might become so, and the hybrid hasn't tested any other charge. The valence-band top is the perfect cell's highest level, moved by r²SCAN's step from its k-point to the true top, and the gap of 2.0 eV is HSE06's by our DFT code. These values leave out spin–orbit coupling, which hardly changes the ground state's gap.", "As the Fermi level rises through the gap, the defect's charge goes from +3 to +1, then −1. (+3/+1) lies 0.67 eV above the valence-band top and 1.33 eV below the conduction-band bottom. It takes more than one electron at once (negative U), and there the charge +2 lies 0.26 eV higher. (+1/−1) lies 1.14 eV above the valence-band top and 0.85 eV below the conduction-band bottom. It takes more than one electron at once, but there the charge 0 lies 0.00 eV higher, so near that a negative U isn't shown.", "Counting from the valence-band top, the study from r²SCAN's energies, in the same gap, has (+3/+1) at 0.58 eV; (+1/0) at 1.10 eV; (0/−1) at 1.10 eV.", "At a charge of −1, it has 2 C at 2.15 to 2.90 Å and 2 Sn at 2.86 to 2.98 Å, where N had 1 C at 1.22 Å and 2 Sn at 2.23 to 2.42 Å, and lies 1.0 Å off the site, and one Sn atom has moved 0.8 Å away from the defect's site. At a charge of +1, it has 1 O at 2.30 Å, 1 C at 2.40 Å and 1 N at 2.50 Å, where N had 1 C at 1.22 Å, and lies 1.0 Å off the site, and one Sn atom has moved 1.1 Å away from the defect's site. At a charge of +3, it has 1 N at 2.15 Å and 1 C at 2.24 Å, where N had 1 C at 1.22 Å, and lies 1.3 Å off the site, and one Sn atom has moved 1.4 Å away from the defect's site.", "At a charge of +2, HSE06 leaves a force of 1.9 eV/Å, net of any in the perfect cell, on an atom of a localised state that misses being stable by 0.26 eV, so that state might gain up to some tenths of an eV by relaxing."], "on_the_method": {"known_error": "This sort of defect wasn't checked systematically, but donors' levels deeper than 0.1 eV were 0.3 eV from measured ones on average, and anion vacancies' 0.5 eV."}}, "run_times": {"this_property": ["Our DFT code, r²SCAN single point (24 atoms, 24 k-points): 17 s on 4 vCPUs (AMD EPYC).", "Our DFT code, HSE06 single point with band energies (24 atoms, 24 k-points, bands at 3 k-points): 3.6 min on 16 vCPUs (AMD EPYC).", "Our DFT code, r²SCAN single point with band energies (24 atoms, 64 k-points, bands at 4 k-points): 27 s on 4 vCPUs (AMD EPYC).", "Our DFT code, r²SCAN DFPT Γ-point phonons, permittivity and Born charges with their ground state (24 atoms, 40 k-points, further k-points of its own for the field's response): 1.8 min on 16 vCPUs (AMD EPYC).", "Our DFT code, r²SCAN DFPT Γ-point phonons with their ground state (24 atoms, 168 k-points): 3.5 min on 16 vCPUs (AMD EPYC).", "pydefect, finite-size charge corrections, 22 runs: 2 to 4 s each on 4 vCPUs, summing to 56 s.", "Its runs, timed or not, include those on the perfect crystal, and the semilocal search for the defect's structures."]}}